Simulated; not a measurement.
{"material": "monolayer MoSSe (S side down) on As(0001)", "family": "contacts to monolayer semiconductors", "design": {"channel": "S-down-MoSSe", "contact": "As", "face": null}, "system": "monolayer MoSSe (S side down) on As(0001)", "channel": "MoSSe (S side down)", "contact": "As", "contact_structure": "arsenic type", "contact_face": "(0001)", "method": "One unstrained sheet on a slab of the contact, relaxed in r²SCAN+rVV10 by our DFT code, with 0.1 eV of Gaussian smearing, from a structure that the learned potential PET-MAD had chosen and relaxed. The free sheet's HSE06 band edges, with spin–orbit shifts from r²SCAN in VASP, are placed by the electrostatic potential at the sheet's innermost atoms. The values are the cells' weighted mean.", "check_against_measurements": {"summary": "Against published spectra of 18 monolayers on clean conductors (such as those of Bruix et al.), hole barriers were 0.20 eV off (root mean square, and 0.64 at worst), and the change from one channel to another 0.13 eV off, while three monolayer transistors' electron barriers (Xing et al. and Liu et al.) were 0.16 to 0.63 eV under the calculated ones. The change from one contact to another is much less sure: in those spectra it was 0.23 eV off, no better than predicting no change (0.20), and in devices, mostly of thicker flakes that were calculated as one sheet, it was 0.34 eV off against 0.42, a gain that rests on one laboratory's series, with only 5 of 14 large calculated changes measured at half their size or more. One more measured contact gave no result, as its relaxation didn't settle. A later comparison, with one spectrum each of MoSSe, WSSe, PtTe₂, phosphorene, arsenene and PbI₂ (such as that of Sakano et al.), was worse: their hole barriers were 0.38 eV off (0.73 for phosphorene), and a change of channel 0.41 eV, against 0.73 for predicting none. Beyond those, only the dichalcogenides of Mo and W, PtSe₂, InSe and GaSe were compared. The other properties, the metallic compounds and most of the other contacts weren't.", "properties": {"electron barrier": {"bar": "missed, with an error of 0.23 eV in a change of contact in spectra, against 0.20 for predicting no change, though it met the bar in devices and, over all the spectra, for a change of channel", "least_change_taken_as_resolved": "0.45 eV"}, "hole barrier": {"bar": "missed, with an error of 0.23 eV in a change of contact in spectra, against 0.20 for predicting no change, though it met the bar in devices and, over all the spectra, for a change of channel", "least_change_taken_as_resolved": "0.45 eV"}}, "failed": {"a barrier's change between two contacts, against spectra": "an error in a change of 0.23 eV, against a bar of 0.40 and 0.20 for predicting no change, though it beat that against devices"}}, "limits": "This is an ideal, clean and static contact to an undoped sheet, unlike a metal that is evaporated straight onto one. The free sheet's edges are moved rigidly, which leaves out the contact's screening of the gap and the mixing of their states. Barriers read from transistors can be far lower. Only pure Fe, Co and Ni have spin, and no charge density wave is looked for, though a contact's free top layer can relax into one. The sheet can shift one thin slab's work function by up to about 0.3 eV.", "notes": ["its edges are moved with the potential at its middle, so once carriers enter a band that lies on one side, the barriers can be off by about 0.3 eV"], "definitions": "The electron barrier is the sheet's conduction edge less the Fermi level, and the hole barrier the Fermi level less its valence edge. The spacing is between the two facing planes of atoms. The work of separation parts the two without letting either relax.", "free_sheet": {"structure": "Janus 2H", "lattice_A": [3.237, 3.237], "ionisation_energy_eV": 6.376, "electron_affinity_eV": 4.429}, "values": {"electron_barrier_eV": 0.201, "hole_barrier_eV": 1.747, "work_function_of_slab_underside_eV": 4.359, "vacuum_level_change_on_adding_sheet_eV": -0.461, "rigid_work_of_separation_J_per_m2": 0.278, "spacing_between_outer_planes_A": 3.318}, "cells": [{"contact_thickness": "6 planes", "contact_strains": [-0.0058, -0.0058], "area_A2": 36.29, "weight": 0.5, "values": {"electron_barrier_eV": 0.198, "hole_barrier_eV": 1.749, "work_function_of_slab_underside_eV": 4.346, "vacuum_level_change_on_adding_sheet_eV": -0.45, "rigid_work_of_separation_J_per_m2": 0.277, "spacing_between_outer_planes_A": 3.317}, "largest_force_eV_per_A": 0.02, "structure_from_learned_potential": {"cell_A": [[6.473, 0.0, 0.0], [-3.237, 5.606, 0.0], [0.0, 0.0, 30.357]], "symbols": ["Mo", "S", "Se", "Mo", "S", "Se", "Mo", "S", "Se", "Mo", "S", "Se", "As", "As", "As", "As", "As", "As", "As", "As", "As", "As", "As", "As", "As", "As", "As", "As", "As", "As"], "positions_A": [[2.15, 3.744, 21.676], [2.138, 5.614, 20.151], [2.145, 5.613, 23.358], [0.528, 6.551, 21.674], [0.54, 8.427, 20.151], [0.536, 8.419, 23.357], [5.393, 3.744, 21.674], [5.388, 5.613, 20.143], [5.387, 5.612, 23.357], [3.766, 6.54, 21.674], [3.776, 8.404, 20.152], [3.771, 8.411, 23.357], [0.002, -0.005, 16.814], [3.229, 1.859, 16.816], [-0.007, 3.741, 16.814], [1.076, 1.868, 15.504], [4.311, 3.734, 15.502], [1.077, 5.605, 15.501], [2.158, 3.737, 12.655], [-1.079, 5.606, 12.655], [5.394, 1.869, 12.655], [3.237, 5.606, 11.345], [3.237, 1.869, 11.345], [0.0, 3.737, 11.345], [1.079, 1.869, 8.316], [4.316, 3.737, 8.316], [1.079, 5.606, 8.316], [2.158, 3.737, 7.0], [-1.079, 5.606, 7.0], [5.394, 1.869, 7.0]]}, "structure_after_dft": {"cell_A": [[6.473, 0.0, 0.0], [-3.237, 5.606, 0.0], [0.0, 0.0, 30.357]], "symbols": ["Mo", "S", "Se", "Mo", "S", "Se", "Mo", "S", "Se", "Mo", "S", "Se", "As", "As", "As", "As", "As", "As", "As", "As", "As", "As", "As", "As", "As", "As", "As", "As", "As", "As"], "positions_A": [[2.156, 3.749, 21.337], [2.144, 5.618, 19.814], [2.151, 5.618, 23.029], [0.534, 6.556, 21.335], [0.544, 8.431, 19.815], [0.541, 8.424, 23.027], [5.399, 3.75, 21.335], [5.393, 5.617, 19.804], [5.393, 5.617, 23.025], [3.771, 6.545, 21.335], [3.78, 8.409, 19.815], [3.776, 8.416, 23.027], [0.008, -0.0, 16.495], [3.233, 1.861, 16.495], [-0.005, 3.745, 16.495], [1.078, 1.872, 15.192], [4.313, 3.734, 15.191], [1.082, 5.605, 15.191], [2.158, 3.737, 12.817], [-1.079, 5.606, 12.817], [5.394, 1.869, 12.817], [3.237, 5.606, 11.534], [3.237, 1.869, 11.534], [0.0, 3.737, 11.534], [1.079, 1.869, 9.131], [4.316, 3.737, 9.131], [1.079, 5.606, 9.131], [2.158, 3.737, 7.83], [-1.079, 5.606, 7.83], [5.394, 1.869, 7.83]]}}, {"contact_thickness": "8 planes", "contact_strains": [-0.0058, -0.0058], "area_A2": 36.29, "weight": 0.5, "values": {"electron_barrier_eV": 0.203, "hole_barrier_eV": 1.744, "work_function_of_slab_underside_eV": 4.372, "vacuum_level_change_on_adding_sheet_eV": -0.472, "rigid_work_of_separation_J_per_m2": 0.28, "spacing_between_outer_planes_A": 3.319}, "largest_force_eV_per_A": 0.003, "structure_from_learned_potential": {"cell_A": [[6.473, 0.0, 0.0], [-3.237, 5.606, 0.0], [0.0, 0.0, 34.665]], "symbols": ["Mo", "S", "Se", "Mo", "S", "Se", "Mo", "S", "Se", "Mo", "S", "Se", "As", "As", "As", "As", "As", "As", "As", "As", "As", "As", "As", "As", "As", "As", "As", "As", "As", "As", "As", "As", "As", "As", "As", "As"], "positions_A": [[2.188, 3.734, 25.982], [2.175, 5.604, 24.458], [2.183, 5.603, 27.664], [0.565, 6.541, 25.982], [0.579, 8.417, 24.458], [0.573, 8.41, 27.663], [5.432, 3.734, 25.981], [5.426, 5.602, 24.45], [5.425, 5.602, 27.665], [3.804, 6.53, 25.982], [3.813, 8.393, 24.459], [3.809, 8.4, 27.663], [0.017, -0.011, 21.113], [3.24, 1.854, 21.118], [0.004, 3.736, 21.119], [1.088, 1.866, 19.805], [4.326, 3.727, 19.802], [1.088, 5.599, 19.805], [2.158, 3.737, 16.91], [-1.079, 5.606, 16.91], [5.394, 1.869, 16.91], [3.237, 5.606, 15.598], [3.237, 1.869, 15.598], [0.0, 3.737, 15.598], [1.079, 1.869, 12.702], [4.316, 3.737, 12.702], [1.079, 5.606, 12.702], [2.158, 3.737, 11.392], [-1.079, 5.606, 11.392], [5.394, 1.869, 11.392], [3.237, 5.606, 8.316], [3.237, 1.869, 8.316], [0.0, 3.737, 8.316], [1.079, 1.869, 7.0], [4.316, 3.737, 7.0], [1.079, 5.606, 7.0]]}, "structure_after_dft": {"cell_A": [[6.473, 0.0, 0.0], [-3.237, 5.606, 0.0], [0.0, 0.0, 34.665]], "symbols": ["Mo", "S", "Se", "Mo", "S", "Se", "Mo", "S", "Se", "Mo", "S", "Se", "As", "As", "As", "As", "As", "As", "As", "As", "As", "As", "As", "As", "As", "As", "As", "As", "As", "As", "As", "As", "As", "As", "As", "As"], "positions_A": [[2.192, 3.738, 25.426], [2.18, 5.607, 23.905], [2.187, 5.607, 27.116], [0.569, 6.546, 25.424], [0.58, 8.42, 23.904], [0.577, 8.414, 27.116], [5.435, 3.74, 25.424], [5.428, 5.607, 23.893], [5.428, 5.607, 27.116], [3.809, 6.535, 25.424], [3.816, 8.399, 23.904], [3.812, 8.405, 27.116], [0.01, 0.0, 20.581], [3.232, 1.862, 20.583], [-0.006, 3.744, 20.583], [1.078, 1.872, 19.278], [4.313, 3.734, 19.277], [1.082, 5.605, 19.28], [2.158, 3.737, 16.898], [-1.079, 5.606, 16.898], [5.394, 1.869, 16.898], [3.237, 5.606, 15.613], [3.237, 1.869, 15.613], [0.0, 3.737, 15.613], [1.079, 1.869, 13.166], [4.316, 3.737, 13.166], [1.079, 5.606, 13.166], [2.158, 3.737, 11.881], [-1.079, 5.606, 11.881], [5.394, 1.869, 11.881], [3.237, 5.606, 9.479], [3.237, 1.869, 9.479], [0.0, 3.737, 9.479], [1.079, 1.869, 8.178], [4.316, 3.737, 8.178], [1.079, 5.606, 8.178]]}}], "notes_on_the_results": {"notes": ["the sheet is polar, so its ionisation energy and affinity are those of the side that faces the contact; on the free sheet's far side the vacuum level differs from that side's by −0.74 eV, in r²SCAN", "in the slab's own method the sheet's conduction edge lies at +0.04 eV from the Fermi level, so with 0.1 eV of smearing electrons enter that band and hold the Fermi level there; the electron barrier uses HSE06's edge with its spin–orbit shift, which lies at +0.16 eV from that one"]}, "run_times": ["starting structure from the learned potential PET-MAD, 2 runs (30 to 36 atoms): 26 to 29 s each on 16 vCPUs (AMD EPYC).", "r²SCAN+rVV10 relaxation in our DFT code, 2 runs (30 to 36 atoms): 251 to 393 s each on 16 vCPUs (AMD EPYC).", "r²SCAN+rVV10 single point in our DFT code, 2 runs (30 to 36 atoms): 79 to 258 s each on 16 vCPUs (AMD EPYC, Intel Xeon).", "r²SCAN+rVV10 single points on the whole and its two parts in our DFT code, 2 runs (30 to 36 atoms): 66 to 72 s each on 16 vCPUs (AMD EPYC)."]}